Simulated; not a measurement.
{"formula": "BaPd5Sb3", "space_group": "Cmcm", "property": "Bader charges", "method": {"name": "r²SCAN, with Bader's analysis of the density", "program": "our DFT code", "known_error": "In our tests on over 100 crystals, our DFT code's and VASP's mean charges of an element differed by 0.01 e in the median, and by about 0.3 e at most, in perchlorates, where our DFT code's match a calculation with all the electrons."}, "notes": ["Sites are numbered by element in the order of the structure's list, and are given only where an element's atoms differ by 0.05 e or more.", "A Bader charge is not an oxidation state: in a salt it's usually smaller, and in an alloy it also counts how the atoms share the space.", "Our own script averages the atoms' charges, and gives any maximum of the density on a bond between two like atoms of a non-metal or metalloid to those atoms.", "Electrons between the atoms, as in an electride, count as an atom's unless the density has a maximum there.", "The values leave out spin–orbit coupling."], "structure": {"cell": {"a": 4.226, "b": 13.82, "c": 13.382}, "sites": [["Ba", "4c", 0, 0.1675, 0.25], ["Pd", "4a", 0, 0, 0], ["Pd", "8f", 0, 0.1925, 0.5688], ["Pd", "8f", 0, 0.4558, 0.1455], ["Sb", "4c", 0, 0.8905, 0.25], ["Sb", "8f", 0, 0.378, 0.5383]], "relaxed_in": "r²SCAN", "starting_structure": "a calculated one from the Alexandria database"}, "values": {"mean_charges_e": {"Ba": 1.34, "Pd": -0.38, "Sb": 0.19}, "charges_of_unlike_sites_e": {"Pd1": -0.29, "Pd2": -0.41, "Pd3": -0.4}, "mean_basin_volumes_Å3": {"Ba": 27.9, "Pd": 19.7, "Sb": 22.9}}, "ground_state": {"method": "r²SCAN", "program": "our DFT code", "energy_above_hull_meV_per_atom": 0, "magnetic_order": "none"}, "run_times": {"this_property": ["Our DFT code, r²SCAN single point with Bader charges (18 atoms, 240 k-points): 40 s on 16 vCPUs (Intel Xeon)."]}}